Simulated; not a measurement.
{"formula": "CsCaI3", "space_group": "Pnma", "property": "phonon spectrum", "method": {"name": "harmonic phonons by finite displacements in r²SCAN+rVV10", "program": "The DFT code for the forces and phonopy 4.13 for the interpolation, with our own scripts for the force constants and sums", "known_error": "In our tests of r²SCAN on insulators without moments, the highest optical frequency at Γ, without any longitudinal shift, was typically 1.3% from the measured one (91 crystals) and the entropy at 298 K 1.2% (62), with nine in ten within about 6 and 4%, but one soft polar mode was 30% too low."}, "notes": ["The force constants are from frozen waves at 8 distinct wavevectors, on a superlattice that is at least 16 Å across.", "The LO–TO splitting is from Born charges and ε∞ found by perturbation theory with r²SCAN.", "The optical frequencies at Γ are without the shift of the longitudinal modes.", "The sums over the modes are given whether or not the crystal survives to each temperature, and leave out anharmonicity and thermal expansion.", "An instability between the calculated wavevectors could be missed, as could a weak one to a uniform strain.", "The Debye temperature is that of a Debye spectrum with the same mean frequency, and can lie far from the usual one, which rests on the sound waves.", "The dispersion's lines are in the reciprocal axes of the conventional cell, and run from Γ up to the wave that doubles the primitive cell. A point with * is interpolated, which is least sure for the lowest branches, and can make a real mode imaginary. At ζ = 0 the longitudinal modes have their shift for that direction.", "Wavevectors q are in the reciprocal axes of the conventional cell.", "The values leave out spin–orbit coupling.", "The remaining notes are on the crystal's structure and ground state.", "The gap of a halide in r²SCAN+rVV10 is typically 25 to 35% too narrow, by our tests.", "With spin–orbit coupling a gap in r²SCAN+rVV10 is usually too narrow, so it needn't be nearer the real one than the gap without."], "caution": "The crystal's structure or ground state is in some doubt; see the notes after the results.", "values": {"has_imaginary_modes": false, "highest_frequency_cm-1": 204, "optical_frequencies_at_gamma_cm-1": [25, 27, 28, 29, 29, 31, 32, 33, 35, 35, 39, 40, 42, 42, 42, 43, 45, 45, 46, 48, 50, 51, 52, 52, 53, 54, 57, 58, 59, 60, 60, 64, 64, 66, 68, 68, 68, 69, 72, 92, 92, 93, 110, 114, 119, 167, 167, 167, 169, 169, 170, 182, 184, 185, 185, 187, 187], "highest_longitudinal_frequency_at_gamma_cm-1": 204, "frequencies_at_zone_boundary_cm-1": {"q = (0, 1/2, 1/2)": [14, 14, 23, 23, 24, 24, 30, 30, 33, 33, 34, 34, 37, 37, 42, 42, 43, 43, 44, 44, 48, 48, 50, 50, 58, 58, 58, 58, 64, 64, 64, 64, 68, 68, 68, 68, 79, 79, 80, 80, 80, 80, 82, 82, 89, 89, 90, 90, 170, 170, 172, 172, 175, 175, 175, 175, 193, 193, 195, 195], "q = (1/2, 0, 1/2)": [16, 16, 19, 19, 27, 27, 28, 28, 31, 31, 33, 33, 38, 38, 42, 42, 44, 44, 44, 44, 47, 47, 51, 51, 51, 51, 55, 55, 56, 56, 60, 60, 62, 62, 65, 65, 65, 65, 68, 68, 69, 69, 92, 92, 110, 110, 115, 115, 167, 167, 168, 168, 170, 170, 184, 184, 186, 186, 188, 188], "q = (0, 0, 1/2)": [16, 16, 23, 23, 25, 25, 28, 28, 32, 32, 35, 35, 39, 39, 40, 40, 42, 42, 45, 45, 45, 45, 51, 51, 53, 53, 56, 56, 62, 62, 63, 63, 65, 65, 69, 69, 69, 69, 80, 80, 80, 80, 83, 83, 87, 87, 106, 106, 168, 168, 173, 173, 174, 174, 184, 184, 185, 185, 194, 194], "q = (0, 1/2, 0)": [18, 18, 18, 18, 28, 28, 29, 29, 30, 30, 36, 36, 36, 36, 39, 39, 41, 41, 44, 44, 45, 45, 47, 47, 53, 53, 56, 56, 58, 58, 61, 61, 66, 66, 66, 66, 70, 70, 70, 70, 81, 81, 85, 85, 92, 92, 112, 112, 167, 167, 169, 169, 178, 178, 183, 183, 186, 186, 196, 196], "q = (1/2, 0, 0)": [18, 18, 24, 24, 25, 25, 26, 26, 31, 31, 34, 34, 36, 36, 41, 41, 42, 42, 44, 44, 46, 46, 53, 53, 54, 54, 57, 57, 59, 59, 62, 62, 65, 65, 67, 67, 71, 71, 80, 80, 82, 82, 83, 83, 87, 87, 106, 106, 168, 168, 172, 172, 173, 173, 185, 185, 186, 186, 196, 196], "q = (1/2, 1/2, 1/2)": [18, 18, 18, 18, 23, 23, 23, 23, 35, 35, 35, 35, 42, 42, 42, 42, 44, 44, 44, 44, 49, 49, 49, 49, 54, 54, 54, 54, 60, 60, 60, 60, 65, 65, 65, 65, 68, 68, 68, 68, 82, 82, 82, 82, 106, 106, 106, 106, 169, 169, 169, 169, 179, 179, 179, 179, 187, 187, 187, 187], "q = (1/2, 1/2, 0)": [18, 18, 18, 18, 27, 27, 27, 27, 33, 33, 33, 33, 38, 38, 38, 38, 44, 44, 44, 44, 50, 50, 50, 50, 58, 58, 58, 58, 64, 64, 64, 64, 68, 68, 68, 68, 80, 80, 80, 80, 81, 81, 81, 81, 89, 89, 89, 89, 171, 171, 171, 171, 174, 174, 174, 174, 196, 196, 196, 196]}, "dispersion_cm-1": {"(ζ, 0, 0)": {"ζ = 0": [0, 0, 0, 25, 27, 28, 29, 29, 31, 33, 33, 35, 35, 39, 40, 42, 42, 42, 43, 45, 45, 46, 48, 50, 51, 52, 52, 53, 54, 57, 58, 60, 60, 60, 64, 65, 66, 68, 68, 69, 72, 76, 92, 92, 93, 110, 114, 119, 167, 167, 167, 169, 170, 182, 184, 185, 185, 187, 187, 204], "ζ = 1/4*": [13, 13, 20, 23, 26, 28, 29, 29, 31, 31, 34, 35, 36, 37, 38, 40, 40, 41, 44, 44, 45, 48, 50, 53, 53, 54, 55, 56, 58, 58, 60, 63, 64, 65, 65, 66, 67, 69, 69, 71, 72, 75, 90, 90, 91, 106, 107, 113, 167, 168, 168, 169, 176, 179, 180, 185, 185, 188, 189, 201], "ζ = 1/2": [18, 18, 24, 24, 25, 25, 26, 26, 31, 31, 34, 34, 36, 36, 41, 41, 42, 42, 44, 44, 46, 46, 53, 53, 54, 54, 57, 57, 59, 59, 62, 62, 65, 65, 67, 67, 71, 71, 80, 80, 82, 82, 83, 83, 87, 87, 106, 106, 168, 168, 172, 172, 173, 173, 185, 185, 186, 186, 196, 196]}, "(0, ζ, 0)": {"ζ = 0": [0, 0, 0, 25, 27, 28, 29, 29, 31, 33, 33, 35, 35, 39, 40, 42, 42, 42, 43, 45, 45, 46, 48, 51, 51, 52, 52, 53, 54, 57, 58, 59, 60, 60, 64, 65, 68, 68, 68, 69, 72, 75, 92, 92, 93, 110, 114, 119, 167, 167, 169, 169, 170, 182, 183, 185, 185, 187, 187, 203], "ζ = 1/4*": [9, 10, 18, 24, 24, 29, 29, 30, 30, 32, 33, 33, 37, 39, 41, 42, 42, 42, 43, 43, 44, 46, 46, 49, 52, 54, 54, 55, 57, 59, 60, 60, 62, 63, 65, 65, 67, 68, 68, 69, 72, 75, 90, 92, 93, 102, 113, 116, 167, 167, 169, 169, 172, 182, 183, 183, 186, 187, 190, 201], "ζ = 1/2": [18, 18, 18, 18, 28, 28, 29, 29, 30, 30, 36, 36, 36, 36, 39, 39, 41, 41, 44, 44, 45, 45, 47, 47, 53, 53, 56, 56, 58, 58, 61, 61, 66, 66, 66, 66, 70, 70, 70, 70, 81, 81, 85, 85, 92, 92, 112, 112, 167, 167, 169, 169, 178, 178, 183, 183, 186, 186, 196, 196]}, "(0, 0, ζ)": {"ζ = 0": [0, 0, 0, 25, 27, 28, 29, 30, 31, 33, 33, 35, 35, 39, 40, 42, 42, 42, 45, 45, 45, 46, 48, 50, 51, 52, 52, 53, 54, 58, 59, 60, 60, 60, 64, 65, 66, 68, 68, 68, 72, 75, 92, 92, 93, 110, 114, 119, 167, 167, 169, 169, 170, 182, 182, 184, 185, 187, 187, 203], "ζ = 1/4*": [13, 14, 16, 23, 26, 27, 28, 29, 32, 33, 34, 35, 37, 38, 39, 40, 41, 42, 44, 44, 47, 47, 50, 52, 53, 53, 54, 57, 59, 60, 62, 62, 63, 64, 65, 65, 68, 68, 69, 69, 72, 75, 89, 90, 91, 106, 107, 113, 167, 168, 170, 170, 174, 179, 183, 184, 185, 185, 188, 200], "ζ = 1/2": [16, 16, 23, 23, 25, 25, 28, 28, 32, 32, 35, 35, 39, 39, 40, 40, 42, 42, 45, 45, 45, 45, 51, 51, 53, 53, 56, 56, 62, 62, 63, 63, 65, 65, 69, 69, 69, 69, 80, 80, 80, 80, 83, 83, 87, 87, 106, 106, 168, 168, 173, 173, 174, 174, 184, 184, 185, 185, 194, 194]}}, "density_of_states": {"bin_width_cm-1": 20, "percent_of_modes": [4, 21, 24, 20, 7, 4, 0, 0, 11, 9, 0]}, "mean_frequency_cm-1": 79, "mean_frequency_by_element_cm-1": {"Cs": 47, "Ca": 163, "I": 62}, "debye_temperature_of_the_mean_frequency_K": 151, "widest_gap_cm-1": 48, "branch_groups": [{"branches": 48, "range_cm-1": [0, 119], "kinetic_energy_percent": {"I": 71, "Cs": 25}}, {"branches": 12, "range_cm-1": [167, 204], "kinetic_energy_percent": {"Ca": 86, "I": 14}}], "zero_point_energy_meV_per_atom": 14.7, "vibrational_free_energy_meV_per_atom": {"50 K": 11, "100 K": -1, "200 K": -40, "298 K": -91, "600 K": -293, "1000 K": -621}, "vibrational_entropy_J_per_K_mol_atoms": {"50 K": 15.6, "100 K": 29.2, "200 K": 45.2, "298 K": 54.9, "600 K": 72.2, "1000 K": 84.9}, "isochoric_heat_capacity_J_per_K_mol_atoms": {"50 K": 16.9, "100 K": 21.8, "200 K": 24.0, "298 K": 24.5, "600 K": 24.8, "1000 K": 24.9}, "isochoric_specific_heat_at_298_K_J_per_g_K": 0.221, "mean_on_site_force_constant_N_per_m": {"Cs": 20, "Ca": 67, "I": 37}, "rms_displacement_along_one_axis_at_298_K_Å": {"Cs": 0.218, "Ca": 0.14, "I": 0.193}, "rms_displacement_along_one_axis_at_0_K_Å": {"Cs": 0.058, "Ca": 0.056, "I": 0.054}, "rms_displacement_by_axis_at_298_K_Å": {"Cs": {"a": 0.224, "b": 0.193, "c": 0.236}, "Ca": {"a": 0.137, "b": 0.138, "c": 0.146}, "I": {"a": 0.194, "b": 0.186, "c": 0.198}}}, "structure": {"cell": {"a": 8.679, "b": 12.232, "c": 8.396}, "sites": [["Cs", "4c", 0.0621, 0.25, 0.4795], ["Ca", "4a", 0, 0, 0], ["I", "4c", 0.5009, 0.25, 0.5619], ["I", "8d", 0.2012, 0.5307, 0.6986]], "relaxed_in": "r²SCAN+rVV10", "starting_structure": "a calculated one from the Materials Cloud three-dimensional crystals database, as copied in the data set Massive Atomic Diversity"}, "ground_state": {"method": "r²SCAN+rVV10", "program": "dft", "energy_above_hull_meV_per_atom": 15, "magnetic_order": "none"}, "notes_on_the_results": {"notes": ["The zone's boundary is listed only where a wave doubles the cell. The softest mode there has 65% of its kinetic energy on I and 34% on Cs. I moves furthest.", "The remaining notes are on the crystal's structure and ground state.", "The crystal lies 15 meV per atom above another structure of this formula, one from the Materials Project in space group Pnma too but with its atoms arranged differently.", "The ground state's band edges weren't searched for again with spin–orbit coupling, so its gap with that may be too wide."]}, "run_times": {"this_property": ["r²SCAN+rVV10 single point (20 atoms, 16 k-points): 32 s on 4 vCPUs (AMD EPYC).", "r²SCAN+rVV10 single point, 80 runs: from 12 s (20 atoms, 16 k-points) to 36 s (40 atoms, 8 k-points) on 16 vCPUs, summing to 33 min.", "r²SCAN DFPT permittivity and Born charges with their ground state (20 atoms, 18 k-points, further k-points of its own for the field's response): 35 s on 16 vCPUs (AMD EPYC).", "phonopy, phonon spectrum and thermal properties from given force constants (20 atoms): 4 s on 4 vCPUs (AMD EPYC).", "phonopy, phonon density of states from given force constants (20 atoms): 2 s on 4 vCPUs (AMD EPYC).", "phonopy, phonon dispersion from given force constants (20 atoms): 2 s on 4 vCPUs (AMD EPYC).", "Together these used 9.0 vCPU-hours."]}}